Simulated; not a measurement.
{"formula": "Ni(OH)2", "space_group": "P-3m1", "property": "altermagnetism and spin splitting", "method": {"name": "r²SCAN+U+rVV10 (U = 2.4 eV on Ni)", "program": "dft", "known_error": "Its classing of a given order agreed with a second analysis for all 137 antiferromagnets in our tests, so it is as sure as the calculated order and structure."}, "notes": ["The remaining notes are on the crystal's structure and ground state.", "In our tests on oxides of divalent Mn or Ni, the gap in r²SCAN with a U was mostly too narrow, by up to 1.8 eV.", "r²SCAN+U+rVV10 can choose the wrong magnetic order, or give one to a crystal that really has none."], "structure": {"cell": {"a": 3.124, "c": 4.474}, "sites": [["Ni", "1a", 0, 0, 0], ["O", "2d", "1/3", "2/3", 0.2267], ["H", "2d", "1/3", "2/3", 0.4421]], "relaxed_in": "r²SCAN+U+rVV10 (U = 2.4 eV on Ni)", "starting_structure": "a calculated one from the Materials Project"}, "values": {"is_altermagnet": false, "largest_spin_moment_within_a_sphere_μB": 1.72}, "measured": ["Measured: ordered moment 2 μB (beta, brucite type, powder, for Ni, neutron diffraction)."], "ground_state": {"method": "r²SCAN+U+rVV10", "program": "dft", "energy_above_hull_meV_per_atom": 0, "magnetic_order": "antiferromagnetic"}, "notes_on_the_results": {"notes": ["In the calculated order, spins are parallel out to 3.12 Å, and opposed in all of the Ni–Ni pairs at 4.47 Å and in none at 5.41 Å. The real crystal's pattern can be another.", "It isn't an altermagnet, since a translation takes one spin's atoms to the other's, which makes the two spins' bands the same at every k-point. None of the orders that were searched is one."]}}